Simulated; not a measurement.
{"formula": "Cs2MgBr4", "space_group": "P2_1/m", "property": "band gap", "method": {"name": "HSE06, without phonons or spin–orbit coupling, but for the values that name the coupling", "program": "dft"}, "caution": "The crystal's structure or ground state is in some doubt; see the notes after the results.", "values": {"band_gap_eV": 5.39, "gap_type": "direct", "valence_top_at": "Γ", "conduction_bottom_at": "Γ", "least_direct_gap_eV": 5.39, "band_gap_with_spin_orbit_eV": 5.31}, "structure": {"cell": {"a": 7.271, "b": 7.629, "c": 10.323, "beta": 110.8}, "sites": [["Cs", "2e", 0.1598, 0.25, 0.3997], ["Cs", "2e", 0.3096, 0.25, 0.9723], ["Mg", "2e", 0.6784, 0.25, 0.7699], ["Br", "2e", 0.8449, 0.25, 0.0301], ["Br", "2e", 0.9171, 0.25, 0.6496], ["Br", "4f", 0.4589, 0.5081, 0.7085]], "relaxed_in": "r²SCAN+rVV10", "starting_structure": "a calculated one from the Alexandria database"}, "ground_state": {"method": "r²SCAN+rVV10", "program": "dft", "energy_above_hull_meV_per_atom": 30, "band_gap_eV": 4.81, "magnetic_order": "none"}, "notes_on_the_results": {"notes": ["The gap with spin–orbit coupling is HSE06's, less the 0.08 eV that the coupling takes from the gap in r²SCAN on this structure.", "The remaining notes are on the crystal's structure and ground state.", "Another structure of this formula, one built by analogy with a form of Cs₂CaBr₄, in space group I4/mmm, lies 16 meV per atom below the crystal."], "on_the_method": {"known_error": "In our tests on ten ionic halides to which it gave 4 to 6 eV, HSE06 was 1.1 to 2.6 eV narrower than the measured band gap."}}, "run_times": {"this_property": ["HSE06 single point with band energies (14 atoms, 12 k-points, bands at 6 k-points): 25 s on 16 vCPUs (Intel Xeon).", "r²SCAN single point, 2 runs (14 atoms): 16 s (24 k-points) and 30 s (72 k-points) on 4 vCPUs (Intel Xeon).", "r²SCAN single point with band energies (14 atoms, 24 k-points, bands at 55 k-points): 25 s on 16 vCPUs (Intel Xeon).", "r²SCAN single point with band energies (14 atoms, 24 k-points, bands at 5 k-points): 21 s on 4 vCPUs (Intel Xeon).", "r²SCAN+SOC single point with band energies (14 atoms, 24 k-points, with a search for the band edges over many further k-points): 33 s on 16 vCPUs (Intel Xeon).", "Together these used 27 vCPU-minutes.", "Of these, the runs added for a study of the band edges with spin–orbit coupling (methods run: r²SCAN, r²SCAN+SOC) used 20 vCPU-minutes.", "A calculation may also rest on runs that weren't added for it."]}}